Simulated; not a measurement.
{"formula": "Bi3AsS6", "space_group": "P2_1/m", "property": "infrared spectrum", "method": {"name": "r²SCAN+rVV10, from the harmonic vibrations at Γ and the Born charges, with the response to a field in r²SCAN", "program": "dft", "known_error": "In our tests of r²SCAN on 200 measured infrared and Raman lines of 41 crystals, half of the frequencies were within 1.6% and nine in ten within 7%, soft ones worst, but no intensity was compared with a measurement."}, "notes": ["By symmetry, the optical modes are 20Ag + 10Bg, seen in Raman spectra alone; and 9Au + 18Bu, seen in infrared spectra alone.", "Only a few kinds of bond are examined in naming a mode's motion, so it may also stretch others.", "The lines are at their harmonic, transverse frequencies, and a negative one is imaginary. Stability away from Γ wasn't calculated. Intensities are areas, averaged over directions and for a mole of the formula as it's written. A relative one has the largest as 100, and is null where symmetry forbids the line. Brackets give the direction of the field that is absorbed. Only the main shares of the kinetic energy are given.", "The remaining notes are on the crystal's structure and ground state.", "The ground state's two gaps alone don't show whether spin–orbit coupling has inverted the bands.", "Without spin–orbit coupling, the gap in r²SCAN+rVV10 of a compound of Pb, Bi or Po can be far wider than the real one, as it is in PbTe and Bi₂Te₃."], "caution": "Some of these results are doubtful; see the notes after them.", "values": {"infrared_active_lines": 27, "strongest_line_cm-1": null, "as_calculated_for_the_unstable_structure": {"strongest_line_cm-1": null, "its_intensity_km_per_mol": null, "total_intensity_km_per_mol": 7667, "highest_polar_longitudinal_frequency_cm-1": 366, "lines": [{"frequency_cm-1": -66, "symmetry": "Au (∥ b)", "relative_intensity": 100, "raman_active": false, "kinetic_energy": "As 60%, S 39%", "motion": "stretches As–S"}, {"frequency_cm-1": -43, "symmetry": "Bg", "relative_intensity": null, "raman_active": true, "kinetic_energy": "As 93%"}, {"frequency_cm-1": 7, "symmetry": "Au (∥ b)", "relative_intensity": 0, "raman_active": false, "kinetic_energy": "Bi 72%, S 21%"}, {"frequency_cm-1": 30, "symmetry": "Bu (⊥ b)", "relative_intensity": 0, "raman_active": false, "kinetic_energy": "Bi 82%"}, {"frequency_cm-1": 31, "symmetry": "Bg", "relative_intensity": null, "raman_active": true, "kinetic_energy": "Bi 86%"}, {"frequency_cm-1": 36, "symmetry": "Bu (⊥ b)", "relative_intensity": 2, "raman_active": false, "kinetic_energy": "Bi 68%, S 20%"}, {"frequency_cm-1": 40, "symmetry": "Ag", "relative_intensity": null, "raman_active": true, "kinetic_energy": "Bi 69%, S 17%"}, {"frequency_cm-1": 41, "symmetry": "Ag", "relative_intensity": null, "raman_active": true, "kinetic_energy": "Bi 74%, S 16%"}, {"frequency_cm-1": 45, "symmetry": "Au (∥ b)", "relative_intensity": 0, "raman_active": false, "kinetic_energy": "Bi 91%"}, {"frequency_cm-1": 46, "symmetry": "Ag", "relative_intensity": null, "raman_active": true, "kinetic_energy": "Bi 86%"}, {"frequency_cm-1": 52, "symmetry": "Bg", "relative_intensity": null, "raman_active": true, "kinetic_energy": "Bi 92%"}, {"frequency_cm-1": 55, "symmetry": "Bg", "relative_intensity": null, "raman_active": true, "kinetic_energy": "Bi 95%"}, {"frequency_cm-1": 59, "symmetry": "Bu (⊥ b)", "relative_intensity": 4, "raman_active": false, "kinetic_energy": "Bi 69%, S 20%"}, {"frequency_cm-1": 59, "symmetry": "Ag", "relative_intensity": null, "raman_active": true, "kinetic_energy": "Bi 61%, As 20%, S 18%"}, {"frequency_cm-1": 71, "symmetry": "Au (∥ b)", "relative_intensity": 31, "raman_active": false, "kinetic_energy": "S 44%, Bi 35%, As 21%"}, {"frequency_cm-1": 78, "symmetry": "Bu (⊥ b)", "relative_intensity": 4, "raman_active": false, "kinetic_energy": "Bi 38%, As 36%, S 27%"}, {"frequency_cm-1": 84, "symmetry": "Ag", "relative_intensity": null, "raman_active": true, "kinetic_energy": "As 41%, Bi 33%, S 25%"}, {"frequency_cm-1": 91, "symmetry": "Ag", "relative_intensity": null, "raman_active": true, "kinetic_energy": "Bi 81%"}, {"frequency_cm-1": 95, "symmetry": "Bu (⊥ b)", "relative_intensity": 2, "raman_active": false, "kinetic_energy": "Bi 75%, S 16%"}, {"frequency_cm-1": 97, "symmetry": "Ag", "relative_intensity": null, "raman_active": true, "kinetic_energy": "Bi 48%, As 29%, S 23%"}, {"frequency_cm-1": 104, "symmetry": "Bu (⊥ b)", "relative_intensity": 1, "raman_active": false, "kinetic_energy": "Bi 36%, As 36%, S 27%"}, {"frequency_cm-1": 108, "symmetry": "Ag", "relative_intensity": null, "raman_active": true, "kinetic_energy": "Bi 58%, S 35%"}, {"frequency_cm-1": 113, "symmetry": "Bg", "relative_intensity": null, "raman_active": true, "kinetic_energy": "S 86%"}, {"frequency_cm-1": 129, "symmetry": "Au (∥ b)", "relative_intensity": 18, "raman_active": false, "kinetic_energy": "S 84%, Bi 16%"}, {"frequency_cm-1": 131, "symmetry": "Ag", "relative_intensity": null, "raman_active": true, "kinetic_energy": "S 65%, Bi 33%"}, {"frequency_cm-1": 134, "symmetry": "Bg", "relative_intensity": null, "raman_active": true, "kinetic_energy": "S 99%", "motion": "stretches As–S"}, {"frequency_cm-1": 145, "symmetry": "Bu (⊥ b)", "relative_intensity": 39, "raman_active": false, "kinetic_energy": "S 83%"}, {"frequency_cm-1": 150, "symmetry": "Bu (⊥ b)", "relative_intensity": 21, "raman_active": false, "kinetic_energy": "S 88%"}, {"frequency_cm-1": 151, "symmetry": "Ag", "relative_intensity": null, "raman_active": true, "kinetic_energy": "S 86%"}, {"frequency_cm-1": 165, "symmetry": "Au (∥ b)", "relative_intensity": 2, "raman_active": false, "kinetic_energy": "S 92%"}, {"frequency_cm-1": 181, "symmetry": "Bu (⊥ b)", "relative_intensity": 31, "raman_active": false, "kinetic_energy": "S 80%, Bi 15%"}, {"frequency_cm-1": 183, "symmetry": "Ag", "relative_intensity": null, "raman_active": true, "kinetic_energy": "S 94%"}, {"frequency_cm-1": 185, "symmetry": "Bg", "relative_intensity": null, "raman_active": true, "kinetic_energy": "S 93%"}, {"frequency_cm-1": 195, "symmetry": "Au (∥ b)", "relative_intensity": 1, "raman_active": false, "kinetic_energy": "S 99%"}, {"frequency_cm-1": 204, "symmetry": "Bg", "relative_intensity": null, "raman_active": true, "kinetic_energy": "S 99%"}, {"frequency_cm-1": 207, "symmetry": "Bg", "relative_intensity": null, "raman_active": true, "kinetic_energy": "S 99%"}, {"frequency_cm-1": 210, "symmetry": "Au (∥ b)", "relative_intensity": 6, "raman_active": false, "kinetic_energy": "S 93%"}, {"frequency_cm-1": 213, "symmetry": "Bu (⊥ b)", "relative_intensity": 5, "raman_active": false, "kinetic_energy": "S 92%"}, {"frequency_cm-1": 214, "symmetry": "Au (∥ b)", "relative_intensity": 0, "raman_active": false, "kinetic_energy": "S 98%"}, {"frequency_cm-1": 215, "symmetry": "Ag", "relative_intensity": null, "raman_active": true, "kinetic_energy": "S 91%"}, {"frequency_cm-1": 219, "symmetry": "Bg", "relative_intensity": null, "raman_active": true, "kinetic_energy": "S 94%"}, {"frequency_cm-1": 222, "symmetry": "Bu (⊥ b)", "relative_intensity": 19, "raman_active": false, "kinetic_energy": "S 77%"}, {"frequency_cm-1": 224, "symmetry": "Ag", "relative_intensity": null, "raman_active": true, "kinetic_energy": "S 98%"}, {"frequency_cm-1": 233, "symmetry": "Bu (⊥ b)", "relative_intensity": 0, "raman_active": false, "kinetic_energy": "S 92%"}, {"frequency_cm-1": 243, "symmetry": "Ag", "relative_intensity": null, "raman_active": true, "kinetic_energy": "S 89%"}, {"frequency_cm-1": 248, "symmetry": "Bu (⊥ b)", "relative_intensity": 2, "raman_active": false, "kinetic_energy": "S 97%"}, {"frequency_cm-1": 251, "symmetry": "Bu (⊥ b)", "relative_intensity": 3, "raman_active": false, "kinetic_energy": "S 91%"}, {"frequency_cm-1": 254, "symmetry": "Ag", "relative_intensity": null, "raman_active": true, "kinetic_energy": "S 92%"}, {"frequency_cm-1": 269, "symmetry": "Ag", "relative_intensity": null, "raman_active": true, "kinetic_energy": "S 84%"}, {"frequency_cm-1": 271, "symmetry": "Ag", "relative_intensity": null, "raman_active": true, "kinetic_energy": "S 85%"}, {"frequency_cm-1": 272, "symmetry": "Bu (⊥ b)", "relative_intensity": 5, "raman_active": false, "kinetic_energy": "S 81%"}, {"frequency_cm-1": 277, "symmetry": "Bu (⊥ b)", "relative_intensity": 1, "raman_active": false, "kinetic_energy": "S 87%"}, {"frequency_cm-1": 281, "symmetry": "Ag", "relative_intensity": null, "raman_active": true, "kinetic_energy": "S 97%"}, {"frequency_cm-1": 285, "symmetry": "Ag", "relative_intensity": null, "raman_active": true, "kinetic_energy": "S 80%, As 15%"}, {"frequency_cm-1": 289, "symmetry": "Bu (⊥ b)", "relative_intensity": 1, "raman_active": false, "kinetic_energy": "S 91%"}, {"frequency_cm-1": 356, "symmetry": "Ag", "relative_intensity": null, "raman_active": true, "kinetic_energy": "S 76%, As 24%", "motion": "stretches As–S"}, {"frequency_cm-1": 360, "symmetry": "Bu (⊥ b)", "relative_intensity": 6, "raman_active": false, "kinetic_energy": "S 74%, As 26%", "motion": "stretches As–S"}]}}, "structure": {"cell": {"a": 11.838, "b": 3.875, "c": 11.789, "beta": 108.04}, "sites": [["Bi", "2e", 0.0411, 0.25, 0.3344], ["Bi", "2e", 0.4315, 0.25, 0.8499], ["Bi", "2e", 0.6553, 0.25, 0.5718], ["As", "2e", 0.8092, 0.25, 0.0406], ["S", "2e", 0.0577, 0.25, 0.8986], ["S", "2e", 0.2282, 0.25, 0.2622], ["S", "2e", 0.3945, 0.25, 0.0667], ["S", "2e", 0.4352, 0.25, 0.6079], ["S", "2e", 0.7528, 0.25, 0.2061], ["S", "2e", 0.8723, 0.25, 0.5096]], "relaxed_in": "r²SCAN+rVV10", "starting_structure": "a calculated one from the Alexandria database"}, "ground_state": {"method": "r²SCAN+rVV10", "program": "dft", "energy_above_hull_meV_per_atom": 71, "magnetic_order": "none"}, "notes_on_the_results": {"notes": ["The mode at 66i cm⁻¹ would give the strongest line if its frequency were real. No line or strength counts as a value, since the structure is unstable.", "The Born charges, as means over directions and each element's atoms, are 4.68 for Bi, 3.67 for As and −2.95 for S. A line's dipole needn't follow from the mean Born charges, since their principal values run from 2.48 to 6.61 for Bi, from 0.97 to 6.83 for As and from −6.69 to −0.51 for S.", "An imaginary frequency means that in r²SCAN+rVV10 the crystal would distort along that vibration. Moving the atoms along the vibration at 66i cm⁻¹ would lower the space group to P2_1.", "Spin–orbit coupling may invert the bands, and these values, which leave it out, could then be far off."]}, "run_times": {"this_property": ["r²SCAN+rVV10 finite-difference Γ-point phonons with their ground state (20 atoms, 48 k-points): 4.5 min on 16 vCPUs (AMD EPYC).", "r²SCAN DFPT permittivity and Born charges with their ground state (20 atoms, 48 k-points, 144-point k-mesh for the density and further k-points of its own for the field's response): 2.7 min on 16 vCPUs (AMD EPYC).", "Together these used 1.9 vCPU-hours."]}}